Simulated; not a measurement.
{"formula": "Sr2Au5Sb3", "space_group": "Ibam", "property": "plasma frequency and Fermi velocity", "method": {"name": "r²SCAN+rVV10", "program": "The DFT code and BoltzTraP2 26.3.1", "known_error": "In our tests on 28 metals, its plasma frequencies missed the measured ones by 13% in the median and were mostly too high, most of all in the magnets Fe and FeSn, at 1.7 and 2.6 times the measured."}, "notes": ["BoltzTraP2 interpolated the bands from 530 irreducible k-points. The sums over the Fermi surface are at 300 K, without spin–orbit coupling. The plasma frequency is Drude's, unscreened. All electrons are taken to have one mean free path λ, which isn't calculated. Correlations that make electrons heavier are left out."], "structure": {"cell": {"a": 11.511, "b": 12.907, "c": 6.547}, "sites": [["Sr", "8j", 0.2355, 0.1286, 0], ["Au", "4a", 0, 0, 0.25], ["Au", "8g", 0, 0.2675, 0.25], ["Au", "8j", 0.1503, 0.3848, 0], ["Sb", "4b", 0.5, 0, 0.25], ["Sb", "8j", 0.1229, 0.8659, 0]], "relaxed_in": "r²SCAN+rVV10", "starting_structure": "a calculated one from the Alexandria database"}, "values": {"plasma_frequency_eV": 2.88, "rms_fermi_velocity_1e5_m_per_s": 4.91, "resistivity_times_mean_free_path_1e-16_ohm_m2": 31.5, "lowest_plasma_frequency_eV": 2.74, "highest_plasma_frequency_eV": 3.05, "resistivity_times_mean_free_path_along_best_axis_1e-16_ohm_m2": 28.7, "resistivity_times_mean_free_path_along_worst_axis_1e-16_ohm_m2": 35.6}, "ground_state": {"method": "r²SCAN+rVV10", "program": "dft", "energy_above_hull_meV_per_atom": 62, "magnetic_order": "none"}, "notes_on_the_results": {"notes": ["The plasma frequency is 3.05 eV along c, 2.85 along b and 2.74 along a, with a root mean square of 2.88. On their own k-mesh, these sums have 0.32 states per eV and atom at the Fermi level.", "The resistivity times λ is 28.7 × 10⁻¹⁶ Ω m² along c, 31.1 along b and 35.6 along a, with a harmonic mean of 31.5."]}, "run_times": {"this_property": ["r²SCAN+rVV10 single point with band energies, 7 runs (20 atoms, 96 k-points): from 35 s (bands at 31 k-points) to 2.8 min (bands at 530 k-points) on 16 vCPUs, summing to 11 min.", "BoltzTraP2, band interpolation and Boltzmann transport, 4 runs (20 atoms, 7 bands): from 4 s (31 irreducible k-points) to 5 s (89 irreducible k-points) on 4 vCPUs, summing to 17 s.", "Together these used 2.9 vCPU-hours."]}}